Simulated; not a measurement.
{"formula": "K3Ag2MnCl9", "space_group": "P-3m1", "property": "electric field gradients and quadrupole couplings", "method": {"name": "r²SCAN+U+rVV10 (U = 1.7 eV on Mn)", "program": "dft", "known_error": "In our tests on 74 crystals, none a known magnet or with a U, 83 quadrupole couplings lay typically 10% from the measured ones, but small ones can be far off, and in four salts with nearly degenerate d orbitals Fe's Mössbauer splittings were mostly 1.6 to 3 times too large."}, "notes": ["The gradients are for atoms at rest. Vzz is the tensor's principal value of largest size. A coupling is the size of eQVzz/h, for the isotope's tabulated quadrupole moment Q (Stone, IAEA, INDC(NDS)-0833, 2021). A site's number counts its element's sites in the structure's order.", "The gradients are those of the magnetic state, whose order, uneven filling of the orbitals or slight distortion can give a site a gradient or an asymmetry that the structure's symmetry forbids. Where it makes a site's atoms differ, the largest is given. An NQR line leaves out the hyperfine field of that order, which would split it.", "The remaining notes are on the crystal's structure and ground state.", "r²SCAN+U+rVV10 can choose the wrong magnetic order, or give one to a crystal that really has none."], "caution": "Some of these results are doubtful; see the notes after them.", "values": {"sites": {"K1": {"Vzz_1e21_V_per_m2": 0.13, "asymmetry": 0.0, "isotope": "39K", "quadrupole_coupling_size_MHz": 0.196, "highest_NQR_line_MHz": 0.098}, "K2": {"Vzz_1e21_V_per_m2": -0.05, "asymmetry": 0.0, "isotope": "39K", "quadrupole_coupling_size_MHz": 0.066, "highest_NQR_line_MHz": 0.033}, "Ag": {"Vzz_1e21_V_per_m2": null}, "Mn": {"Vzz_1e21_V_per_m2": null}, "Cl1": {"Vzz_1e21_V_per_m2": 18.9, "asymmetry": 0.0, "Vzz_axis": "towards a neighbouring Ag", "isotope": "35Cl", "quadrupole_coupling_size_MHz": 37.4, "highest_NQR_line_MHz": 18.7}, "Cl2": {"Vzz_1e21_V_per_m2": 15.2, "asymmetry": 0.01, "Vzz_axis": "along its bonds to Ag and Mn", "isotope": "35Cl", "quadrupole_coupling_size_MHz": 30.0, "highest_NQR_line_MHz": 15.0}}}, "structure": {"cell": {"a": 7.074, "c": 8.7}, "sites": [["K", "1a", 0, 0, 0], ["K", "2d", "1/3", "2/3", 0.3258], ["Ag", "2d", "1/3", "2/3", 0.8312], ["Mn", "1b", 0, 0, 0.5], ["Cl", "3e", 0.5, 0, 0], ["Cl", "6i", 0.1622, 0.8378, 0.6605]], "relaxed_in": "r²SCAN+U+rVV10 (U = 1.7 eV on Mn)", "starting_structure": "a calculated one from the Alexandria database"}, "ground_state": {"method": "r²SCAN+U+rVV10", "program": "dft", "energy_above_hull_meV_per_atom": 20, "magnetic_order": "antiferromagnetic"}, "notes_on_the_results": {"notes": ["In 10²¹ V/m², Vzz comes out as −0.24 (asymmetry 0.00) at Ag and +0.05 (asymmetry 0.00) at Mn. That isn't given as a value, since it changes much with the k-points.", "By Löwdin's projections, Cl1's p orbital along the axis of Vzz holds 1.67 electrons, and the two across it 1.96 each on average; Cl2's p orbital along the axis of Vzz holds 1.72 electrons, and the two across it 1.95 each on average. These counts move charge from anions to cations, so they compare only between sites with like neighbours, and to about 0.03 electron. In our tests such counts followed large changes of a gradient, but not always those of about 10%.", "At K1 and K2, a coarser mesh of k-points may change the gradient by up to a quarter, or by 0.04 × 10²¹ V/m² where it is small.", "The remaining notes are on the crystal's structure and ground state.", "The electrons with a U may settle in several states, and this is the lowest that a search found in this cell.", "The ground state's Fermi level lies about 0.6 eV below a gap of about 2.9 eV, with 4 holes between them for every 30 atoms.", "The crystal comes out as a metal with its U, which suits insulators: a U favours moments, and an order of charges or orbitals that would open a gap can be missed."]}, "run_times": {"this_property": ["r²SCAN+U+rVV10 single point with electric field gradients, 2 runs (30 atoms, spin-polarised): 48 s (72 k-points) and 70 s (144 k-points) on 16 vCPUs (Intel Xeon).", "r²SCAN+U+rVV10 single point (30 atoms, 144 k-points, spin-polarised): 1.7 min on 16 vCPUs (Intel Xeon).", "Together these used 58 vCPU-minutes."]}}